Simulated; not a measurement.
{"formula": "Sc2Te3", "space_group": "Fddd", "property": "effective masses", "method": {"name": "r²SCAN+rVV10 without spin–orbit coupling or phonons, as the bare bands' conductivity masses, averaged over each edge's carriers at 300 K", "program": "The DFT code and BoltzTraP2 26.3.1"}, "notes": ["A carrier's mass is the harmonic mean over directions.", "The distance to the next band is the least at one k-point, among the states within 0.1 eV of the edge.", "Spin–orbit coupling on its heavy atoms can change the masses markedly.", "The remaining notes are on the crystal's structure and ground state.", "With spin–orbit coupling a gap in r²SCAN+rVV10 is usually too narrow, so it needn't be nearer the real one than the gap without."], "caution": "Some of these results are doubtful; see the notes after them.", "values": {"electron_mass_mₑ": 0.39, "electron_masses_by_direction_mₑ": {"along a": 0.37, "along c": 0.39, "along b": 0.42}, "electron_density_of_states_mass_mₑ": 1.1, "effective_density_of_conduction_states_at_300_K_per_cm3": 2.7e+19, "conduction_bottom_at": "Γ", "distance_to_the_next_conduction_band_eV": 0.0, "hole_mass_mₑ": 0.32, "hole_masses_by_direction_mₑ": {"along c": 0.31, "along b": 0.33, "along a": 0.33}, "hole_density_of_states_mass_mₑ": 0.54, "effective_density_of_valence_states_at_300_K_per_cm3": 1e+19, "valence_top_at": "Γ", "distance_to_the_next_valence_band_eV": 0.0}, "structure": {"origin_choice": 2, "cell": {"a": 8.255, "b": 11.661, "c": 24.681}, "sites": [["Sc", "16g", 0.125, 0.125, 0.0428], ["Sc", "16g", 0.125, 0.125, 0.3746], ["Te", "16e", 0.378, 0.125, 0.125], ["Te", "32h", 0.1247, 0.3749, 0.5419]], "relaxed_in": "r²SCAN+rVV10", "starting_structure": "a measured one from the Crystallography Open Database"}, "ground_state": {"method": "r²SCAN+rVV10", "program": "dft", "energy_above_hull_meV_per_atom": 0, "magnetic_order": "none"}, "notes_on_the_results": {"notes": ["Two bands meet at the valence top.", "Spin–orbit coupling may invert these bands, which would make these masses false.", "The remaining notes are on the crystal's structure and ground state.", "In r²SCAN+rVV10, a gap as narrow as this crystal's is often half the real one, or less."], "on_the_method": {"known_error": "Spin–orbit coupling takes much of this crystal's gap, so these masses can be far off, which our tests don't cover."}}, "run_times": {"this_property": ["r²SCAN+rVV10 single point with band energies, 6 runs (20 atoms, 48 k-points): from 17 s (bands at 26 k-points) to 92 s (bands at 320 k-points) on 16 vCPUs (AMD EPYC), summing to 5.5 min.", "BoltzTraP2, band interpolation and Boltzmann transport (20 atoms, 7 bands, 632 irreducible k-points): 6 s on 4 vCPUs (AMD EPYC).", "Together these used 89 vCPU-minutes."]}}